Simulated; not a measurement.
{"subject": "Segregation of S in place of Al to the coincidence interface of Al3Sc(111) with N-terminated WC-type TaN(0001)", "series": ["Guests in place of Al at the coincidence interface of Al3Sc(111) with N-terminated WC-type TaN(0001), in which the guest changes", "S in place of Al at the interfaces of Al3Sc (L12), in which the other material or the faces that meet changes"], "method": "Plane-wave PAW r²SCAN, at a cutoff of 510 eV, with no spin–orbit coupling, zero-point energy or entropy. The periodic cell has 156 sites and one guest for every 0.87 nm² of the interface, 10.0 Å from its images. Its size is fixed, and its second interface, whose atoms are held, is 13.1 Å away across the Al3Sc. The learned potential PET-MAD proposed forms at the interface from 24 starts. r²SCAN relaxed 2 of those forms, mostly the likeliest to be lowest. The perfect crystal, in a cell of 108 sites, was searched likewise. Throughout, the perfect crystal included, the guest replaces one Al atom. It may prefer another sort of site, which isn't compared here. A guest beside a vacancy wasn't tried, and a large one may lie lower there. Nor was it tried on the sites of the TaN or inside that, where it may lie lower. Relaxations ran to 0.015 eV/Å, looser than the program's default, on 4 k-points with a Gaussian smearing of 0.25 eV. Each energy is a single point on 28 k-points, at a smearing of 0.15 eV, with a search for lower electronic states, extrapolated to no smearing. In those the program solves a few k-points and interpolates to the rest, which isn't its default, and the search's trials take a coarser mesh. The other cells' meshes are about as dense. The other methods are such single points on r²SCAN's lowest structures, scaled to their own volume of Al3Sc: PBEsol (480 eV, lengths × 0.9961) and RPBE (480 eV, lengths × 1.0128). Neighbours are an element's atoms up to 1.25 times as far as its nearest. A Bader charge is left out where the program warned that the basins are ill-defined. A segregation energy is a form's energy less that of the guest's lowest form in the perfect crystal, so a negative one means that the interface binds it. Whether the guest would dissolve or precipitate isn't tested.", "known_errors": "In our tests on 6 cases at interfaces, twice the area moved the lowest segregation energy by 0.04 eV on average (8% of the mean size, and at most 0.11 eV), and the change in the work of separation by 0.07 eV on average (8% of the mean size, and at most 0.18 eV). Harder searches on other potentials found a form over 0.05 eV lower, in the bulk or at the interface, in none of 20 random cases, and on the faces in 4 of 20. None of those tests had a compound wire or SiO2. ", "lab_check": "Too few measurements could be compared to pass or fail our segregation energies at interfaces. Against the only one, a loosely measured enthalpy at Al's interface with Al₂O₃, r²SCAN bound the guest too weakly, by 57% of the measured size.", "clean_interface": {"method": "r²SCAN", "surface_cells_of_wire_and_partner": [1, 4], "angle_between_their_shortest_lattice_vectors_deg": 0.0, "wire_strain_percent": 0, "partner_principal_strains_percent": [-1.6, -1.6], "wire_thickness_A": 13.1, "partner_thickness_A": 9.9, "wire_atoms_in_a_full_layer": 12, "wire_atoms_added_at_the_interface": 0, "wires_outer_layers": [{"atoms": 12, "spacing_from_the_partners_first_layer_A": 1.2}], "pairs_across_the_interface": {"Al-N": {"shortest_A": 2.01, "within_2.3_A": {"pairs_per_nm2": 31.1, "mean_A": 2.02}}, "Al-Ta": {"shortest_A": 3.06, "within_3.49_A": {"pairs_per_nm2": 31.1, "mean_A": 3.08}}, "Sc-N": {"shortest_A": 2.17, "within_2.89_A": {"pairs_per_nm2": 10.4, "mean_A": 2.17}}, "Sc-Ta": {"shortest_A": 3.2, "within_4.08_A": {"pairs_per_nm2": 10.4, "mean_A": 3.2}}}, "work_of_separation_J_m2": 5.52, "work_of_parting_one_layer_within_the_wire_J_m2": 2.63, "found_by": "learned potentials' searches over translations and the number of the wire's formula units, with the lowest forms relaxed in r²SCAN. The orientation and termination were chosen, and the interface was kept sharp."}, "in_the_perfect_crystal": [{"form": "in place of Al", "r²SCAN": {"site_without_the_guest": {"neighbours": "4 Sc at a mean 2.89 Å and 8 Al at a mean 2.89 Å", "Voronoi_volume_A3": 17.1}, "guest_off_that_site_A": 0.51, "guest_to_neighbours_A": {"Al": [2.64, 2.64, 2.65, 2.65], "Sc": [2.81, 2.82, 2.82, 2.84]}, "guest_Voronoi_volume_A3": 17.0, "largest_move_of_the_host_A": 0.12, "guest_Bader_charge_e": -1.68}}], "at_the_interface": [{"form": "in place of Al, 1.5 Å from the plane (the tightest site)", "such_places_per_nm2": 10.37, "r²SCAN": {"site_without_the_guest": {"neighbours": "3 N at a mean 2.02 Å", "Voronoi_volume_A3": 12.8}, "guest_off_that_site_A": 0.95, "guest_to_neighbours_A": {"Al": [2.37, 2.37], "Sc": [2.45, 2.84, 2.86], "N": [2.76, 2.84, 2.85]}, "guest_Voronoi_volume_A3": 15.0, "largest_move_of_the_host_A": 0.23, "guest_Bader_charge_e": -1.65, "segregation_energy_eV": -0.68}}, {"form": "in place of Al, 2.4 Å from the plane (the roomiest site)", "such_places_per_nm2": 10.37, "r²SCAN": {"site_without_the_guest": {"neighbours": "4 Sc at a mean 2.87 Å, 8 Al at a mean 2.91 Å and 3 N at a mean 3.94 Å", "Voronoi_volume_A3": 17.2}, "guest_off_that_site_A": 0.63, "guest_to_neighbours_A": {"Al": [2.49, 2.5, 2.83, 2.83], "Sc": [2.51, 2.86, 2.87, 3.14], "N": [3.24, 3.48, 3.48]}, "guest_Voronoi_volume_A3": 17.2, "largest_move_of_the_host_A": 0.14, "segregation_energy_eV": -0.44}}], "lowest_form": {"segregation_energy_eV": {"r²SCAN": -0.68, "PBEsol": -0.4, "RPBE": -0.61}, "agreement": "The methods agree on the sign. In r²SCAN, PBEsol and RPBE the interface binds the guest. They span 0.28 eV, or 41% of the largest."}, "cohesion": {"method": "The cell is parted between its two materials by 13 Å of vacuum, with a dipole correction, and relaxed. The change in the work of separation is the guest's energy on the faces less that in its lowest form at the interface (Rice and Wang's measure), so a positive one strengthens it and a negative one embrittles it. This is ideal brittle parting, with no plasticity, and it matters only as far as the guest gathers there. r²SCAN relaxed 6 forms on the faces, all but one from the potential. The two materials stay joined at the cell's second interface.", "lab_check": "This sort missed its lab check, of the sign of a guest's effect on adhesion. With the guest in the lowest form that counted on either face, r²SCAN (in some cases r²SCAN+rVV10) had the right sign in 12 of 13 cases where it lowers a measured adhesion, and in 6 of 11 where it raises one (3 of 11 before we found values on oxides' faces unsound, and stopped counting them). With the guest kept on the wire's face those were 9 of 13 and 9 of 11. Most of the measurements are loose, and a bare face can be far more reactive than a real one.", "doubts": ["Some of these results are doubtful; see the notes after them."], "with_the_guest_on_the_face_of_the_wire": {"form": "1.6 Å beyond the outermost plane of the face of Al3Sc, with one Al site left empty 3.5 Å away", "r²SCAN": {"site_without_the_guest": {"neighbours": "6 Al at a mean 2.91 Å and 3 Sc at a mean 2.94 Å"}, "guest_off_that_site_A": 3.54, "guest_to_neighbours_A": {"Al": [2.31, 2.38], "Sc": [2.44]}, "largest_move_of_the_host_A": 0.22, "guest_Bader_charge_e": -1.53, "change_in_work_function_eV": 0.01, "segregation_energy_eV": -2.16}, "change_in_work_of_separation_eV_per_guest": {"r²SCAN": -1.48, "PBEsol": -1.27, "RPBE": -1.35}}, "with_the_guest_on_the_face_of_the_other_material": {"form": "on an atom of Ta that has come out through the N layer of the face of TaN, with one Al site left empty on the other face", "r²SCAN": {"site_without_the_guest": {"neighbours": "6 Al at a mean 2.91 Å and 3 Sc at a mean 2.94 Å"}, "guest_to_neighbours_A": {"Ta": [2.19]}, "largest_move_of_the_host_A": 0.2, "guest_Bader_charge_e": -0.72, "change_in_work_function_eV": 2.29}}, "notes_on_the_results": {"doubts": ["Relaxed again without the guest, the host of the form on the TaN ends in another form, 1.42 eV below the clean parted cell in r²SCAN. The guest's energies there count from that host. If it takes that form only once the guest has gone, they're too high by as much.", "The clean Al3Sc parts more easily within itself, so this isn't where the joint would break, and its own atoms may also gain by staying on the other face.", "So its faces are metastable, and the value of a guest that disturbs them is unsure by up to about 1.4 eV."]}}, "structure": {"about": "The lowest form at the interface, relaxed in r²SCAN, in Å, from the guest outwards. The interface is normal to z.", "cell": [[8.669, 5.005, 0.0], [-8.669, 5.005, 0.0], [-2.89, 1.668, 22.965]], "atoms": "S 0.00 0.00 0.00; Al -1.39 -0.92 -1.69; Al 0.10 1.67 -1.68; Sc 1.62 -0.93 -1.58; N -1.49 0.87 2.16; Sc -1.29 -2.40 0.82; N 0.13 -1.77 2.22; N 1.61 0.79 2.21; Sc 1.44 2.33 0.82; Al -2.85 0.03 1.01; Al -1.44 2.47 1.01; Al 1.49 -2.53 1.03; Al 2.95 -0.01 1.03; Al -2.75 1.60 -1.45; Al 0.11 -3.41 -1.46; Al 3.01 1.62 -1.46; Ta -1.35 -0.86 3.50; Ta 0.08 1.61 3.50; N -2.83 -1.66 2.12; N 0.03 3.30 2.12; Ta 1.51 -0.86 3.54; N 2.92 -1.67 2.12; Sc -1.39 0.81 -3.93; Al 0.10 -1.70 -3.90; Al 1.53 0.78 -3.90; Sc -4.23 -0.88 -1.49; Al -2.79 -3.38 -1.44; Al 3.00 -3.41 -1.49; Al 4.46 -0.88 -1.49; Ta -2.84 1.65 3.56; N -4.29 0.78 2.13; N -2.81 3.34 2.13; Ta 0.08 -3.39 3.55; N -1.36 -4.22 2.11; Ta 2.98 1.64 3.55; N 4.44 0.82 2.02; Al -4.24 -2.46 0.96; Al 0.02 4.92 0.96; Sc -4.29 2.49 0.78; Al -2.85 -1.70 -3.92; Al 0.05 3.33 -3.92; Al 2.98 -1.71 -3.91; N -1.37 0.80 4.98; N 0.07 -1.71 4.99; N 1.53 0.80 4.99; Ta -4.26 -0.87 3.55; Ta -2.80 -3.36 3.52; Ta -1.37 4.14 3.55; Ta 1.52 4.12 3.52; Ta 4.41 -0.86 3.53; Al -5.67 -0.10 0.96; Al -4.26 0.79 -3.87; Al -1.36 -4.20 -3.86; Al 2.96 3.29 -3.85; Sc 1.53 -4.21 -3.82; Sc 4.42 0.79 -3.82; N -2.80 -1.70 4.98; N 0.08 3.29 4.98; Al 5.93 -0.03 0.96; N 2.97 -1.70 4.99; Al 0.10 -0.05 -6.25; N -5.69 -1.70 2.11; N -4.27 0.80 5.00; Ta -1.37 -0.87 6.42; N -2.82 3.31 5.00; Ta 0.08 1.63 6.42; Ta 1.52 -0.87 6.43; N -1.37 -4.20 4.99; N 4.42 0.80 4.99; Sc -1.37 -2.54 -6.23; Al -2.82 -0.05 -6.26; Sc 1.53 2.46 -6.23; Al -1.36 2.48 -6.26; Ta -5.71 1.63 3.53; Al 1.53 -2.55 -6.25; Al 2.98 -0.05 -6.25; Ta -2.81 1.63 6.43; Al 5.87 -1.70 -3.87; Ta 0.08 -3.37 6.43; Ta 2.97 1.63 6.43; Al -7.13 -0.88 -1.44; N -7.15 0.76 2.02; Sc 7.32 -0.89 -1.49; Ta -4.26 -0.87 6.43; Ta -1.37 4.14 6.43; N -5.71 -1.70 4.99; Ta -2.81 -3.37 6.43; Ta 4.41 -0.87 6.43; Al -4.26 -2.54 -6.23; Al 0.08 -5.04 -6.23; N -1.37 0.80 7.87; Sc 4.42 -2.55 -6.23; N 0.07 -1.71 7.88; N 1.52 0.80 7.88; Al -5.69 -0.05 -6.23; N -2.81 -1.70 7.88; N 0.08 3.30 7.88; Al 5.87 -0.04 -6.22; N 2.97 -1.71 7.88; Al -1.37 -0.91 -8.56; Al 0.11 1.65 -8.56; N -7.14 0.79 4.99; Ta -5.70 1.63 6.43; Sc 1.52 -0.87 -8.67; N -4.26 0.80 7.88; N -2.82 3.30 7.88; N -1.37 -4.20 7.88; N 4.41 0.80 7.87; Al -2.84 1.65 -8.57; Al 0.05 -3.36 -8.56; Al 2.94 1.65 -8.56; Ta -1.37 -0.88 9.33; Ta 0.08 1.64 9.33; Ta 1.52 -0.87 9.32; Al -2.79 -3.36 -8.56; Al 1.53 4.11 -8.56; Ta -7.15 -0.87 6.43; Al 2.99 -3.36 -8.55; Al 4.42 -0.90 -8.56; Sc -4.26 -0.87 -8.67; N -5.70 -1.70 7.88; Ta -2.82 1.64 9.33; Ta 0.07 -3.37 9.33; Ta 2.96 1.64 9.33; Ta -4.26 -0.87 9.32; Ta -1.37 4.14 9.32; Ta -2.81 -3.37 9.33; Ta 4.41 -0.88 9.33; N -7.15 0.80 7.87; N -1.37 0.80 10.69; N 0.12 -1.68 10.76; N 1.52 0.75 10.76; Sc -1.37 0.80 -10.83; Ta -5.70 1.64 9.33; Al 0.10 -1.69 -11.07; Al 1.52 0.77 -11.07; N -2.86 -1.68 10.76; N 0.03 3.33 10.76; N 2.92 -1.68 10.76; Sc 7.30 -0.87 -8.67; Al -2.84 -1.69 -11.07; Al 0.05 3.32 -11.07; Al 2.94 -1.69 -11.07; N 4.41 0.80 10.69; N -4.26 0.75 10.76; N -2.77 3.33 10.76; Sc 1.52 -4.21 -10.83; Sc 4.41 0.80 -10.83; Ta -7.15 -0.88 9.33; Al -4.26 0.77 -11.07; N -5.66 -1.68 10.76; N -1.37 5.75 10.76; Al -5.67 -1.69 -11.07; Al 5.88 -1.69 -11.07; N -7.15 0.80 10.69; Al 7.30 0.77 -11.07"}, "run_times": ["relaxations with the learned potential PET-MAD, which propose the guest's sites, 3 runs (108 to 156 atoms): 130 to 240 s each on 16 vCPUs (AMD EPYC, Intel Xeon).", "r²SCAN relaxation, 16 runs (108 to 156 atoms): 79 to 2,484 s each on 8 vCPUs (AMD EPYC, AMD EPYC 9755, Intel Xeon).", "r²SCAN single point, with a search for lower electronic states, in the DFT code, 2 runs (108 atoms): 355 to 418 s each on 8 vCPUs (AMD EPYC).", "PBEsol stresses of the perfect crystal, for its lattice, in the DFT code (4 atoms): 5 s on 16 vCPUs (AMD EPYC).", "PBEsol single point, with a search for lower electronic states, in the DFT code, 2 runs (108 atoms): 137 to 154 s each on 8 vCPUs (AMD EPYC).", "RPBE stresses of the perfect crystal, for its lattice, in the DFT code (4 atoms): 5 s on 16 vCPUs (AMD EPYC).", "RPBE single point, with a search for lower electronic states, in the DFT code, 2 runs (108 atoms): 140 to 166 s each on 8 vCPUs (AMD EPYC).", "r²SCAN single point, with a search for lower electronic states, in the DFT code, 3 runs (156 atoms): 831 to 1,086 s each on 16 vCPUs (AMD EPYC, Intel Xeon).", "PBEsol single point, with a search for lower electronic states, in the DFT code, 5 runs (156 atoms): 27 to 67 s each on one H100.", "PBEsol single point, with a search for lower electronic states, in the DFT code, 2 runs (156 atoms): 28 to 46 s each on one H200.", "RPBE single point, with a search for lower electronic states, in the DFT code, 5 runs (156 atoms): 23 to 100 s each on one H100.", "RPBE single point, with a search for lower electronic states, in the DFT code, 2 runs (156 atoms): 23 to 92 s each on one H200.", "r²SCAN single point, with a search for lower electronic states, in the DFT code (156 atoms): 187 s on one H200.", "r²SCAN single point, with a search for lower electronic states, in the DFT code, 4 runs (156 atoms): 74 to 221 s each on one H100."]}